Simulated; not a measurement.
{"formula": "CaZnPBr", "space_group": "R-3m", "property": "Bader charges", "method": {"name": "r²SCAN+rVV10, with Bader's analysis of the density", "program": "our DFT code", "known_error": "In our tests on over 100 crystals, our DFT code's and VASP's mean charges of an element differed by 0.01 e in the median, and by about 0.3 e at most, in perchlorates, where our DFT code's match a calculation with all the electrons."}, "notes": ["A Bader charge is not an oxidation state: in a salt it's usually smaller, and in an alloy it also counts how the atoms share the space.", "Our own script averages the atoms' charges, and gives any maximum of the density on a bond between two like atoms of a non-metal or metalloid to those atoms.", "The remaining notes are on the crystal's structure and ground state.", "The gap in r²SCAN+rVV10 is typically 20 to 30% too narrow, by our tests."], "values": {"mean_charges_e": {"Ca": 1.49, "Zn": 0.64, "P": -1.36, "Br": -0.77}, "mean_basin_volumes_Å3": {"Ca": 13.3, "Zn": 14.0, "P": 27.2, "Br": 38.8}}, "structure": {"cell": {"a": 4.045, "c": 39.667}, "sites": [["Ca", "6c", 0, 0, 0.0853], ["Zn", "6c", 0, 0, 0.3107], ["P", "6c", 0, 0, 0.3737], ["Br", "6c", 0, 0, 0.2067]], "relaxed_in": "r²SCAN+rVV10", "starting_structure": "a calculated one from the Alexandria database"}, "ground_state": {"method": "r²SCAN+rVV10", "program": "our DFT code", "energy_above_hull_meV_per_atom": 13, "magnetic_order": "none"}, "run_times": {"this_property": ["Our DFT code, r²SCAN+rVV10 single point with Bader charges (8 atoms, 256 k-points): 25 s on 4 vCPUs (Intel Xeon)."]}}